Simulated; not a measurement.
{"formula": "OsTe2", "space_group": "Pa-3", "property": "each d shell's own U and V, and the gap and moments with them", "method": {"name": "linear response for U and V in r²SCAN, starting from the crystal as relaxed in r²SCAN", "program": "dft", "settings": {"element": "Os"}, "run_in": "r²SCAN+U+V", "as_run": ["The DFT code calculated U and V by linear response in r²SCAN, without spin and with no atom moved, and repeated that until they were self-consistent."], "by_quantity": ["band gap: r²SCAN with its own U and V"], "in_general": "U, the repulsion within a d shell, and V, that with the ligands' p shells, come from their occupations' response to shifted levels, self-consistently in r²SCAN, on the ground state's structure and magnetic order. A U belongs to its functional and orbitals, here the 2+ ions'. Gaps missed measured ones by 0.4 eV on average in chlorides, bromides and chalcogenides, and 1 in oxides. MnF₂'s is over 3 eV too narrow. The DFT code calculates the states, their responses and each U and V. Our own scripts take means, gaps and orbitals' shares from its outputs, and the middle of any V that it gives only as a range.", "caveats": ["U and V are calculated, but the orbitals on which they act were chosen here partly for giving gaps nearer to some measured ones, perhaps including this crystal's."]}, "notes": ["The DFT code calculated U and V by linear response in r²SCAN, without spin and with no atom moved, and repeated that until they were self-consistent."], "values": {"mean_U_by_linear_response_in_r²SCAN_in_eV": 4.56, "mean_V_to_the_ligands_by_linear_response_in_r²SCAN_in_eV": 0.35, "band_gap_by_r²SCAN+U+V_in_eV": 0.48, "band_gap_by_r²SCAN+U_with_its_own_U_and_no_V_in_eV": 0.5, "largest_moment_of_an_atom_by_r²SCAN+U+V_in_μB": 0}, "structure": {"cell": {"a": 6.441}, "sites": [["Os", "4a", 0, 0, 0], ["Te", "8c", 0.3729, 0.3729, 0.3729]], "relaxed_in": "r²SCAN", "starting_structure": "a measured one from the Crystallography Open Database"}, "notes_on_the_results": {"notes": ["U: Os 4.56 eV. V: Os–Te 0.35 eV at 2.67 Å.", "Raising the d levels of one Os atom drives electrons out of its shell at 0.450 per eV with the potential held, and at 0.154 once the other electrons have responded. U is roughly the difference of those two rates' reciprocals.", "Occupations of the natural d orbitals, out of 1: Os, 7.19 electrons, 0.92, 0.89 × 2, 0.45 × 2 of each spin.", "Band gap: U and V give 0.48 eV, the same U alone gives 0.50 eV, and plain r²SCAN gives none.", "Within 0.3 eV of the k-mesh's band edges, the valence band is 57% Te p and 37% Os d, and the conduction band 93% Te p. Here d is counted on the 2+ ions' orbitals."]}, "run_times": {"this_calculation": ["r²SCAN+U+V self-consistent Hubbard parameters by DFPT with ground states and bands (12 atoms, 4 k-points, 4-point q-mesh): 61 s on 32 vCPUs (Intel Xeon)."]}}